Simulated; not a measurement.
{"material": "amorphous Si₇₁Al₂₉ oxynitride with 31% N", "family": "silicate glasses and oxynitrides", "design": {"base": "Si", "second": "Al", "second_percent": 29, "third": null, "third_percent": 0, "fourth": null, "fourth_percent": 0, "nitrogen": 31}, "nominal_atomic_percent": {"Al": 11.13, "N": 19.1, "O": 42.52, "Si": 27.24}, "method": "One cell of this glass, which learned potentials quenched from the melt and DFT then relaxed. One cell's values scatter about the glass's. Springs kept the hot anions from pairing. So fast a quench leaves more disorder than a real glass has, and the composition may really crystallise or unmix. VASP then calculated the cells in r²SCAN+rVV10 at one k-point, without spin. A cell counts as relaxed if no force is over 0.15 eV/Å. A learned potential proposes how the ions follow a strain or a field, and directions in which it slides are pinned. That can leave one cell's modulus a fifth too high. The moduli are Voigt's averages, an upper bound. Neighbours are counted within 1.32 times the cation's usual distance to its three nearest anions, and their means are over the cations. The mean bond length averages each kind of bond's median. The formation energy is from the elements' crystals and molecules, whose runs had their own cutoff and k-meshes, with no correction. The electrons' responses are plain r²SCAN's. The spectrum is of independent electrons on a finer mesh, with the empty bands raised by HSE06's shift. Tauc's line is fitted where α is 30,000 to 200,000 per cm, and no gap is given where it ends well below the cells' lowest transitions. The index is at 633 nm, from ε∞ in a finite field, with that spectrum's dispersion.", "check_against_measurements": {"summary": "Against measurements on dense films and bulk glasses of oxides and oxynitrides, this method's mean error, and its root-mean-square error in a change, were: density 1% low and 5% (45 cases); Young's modulus 18% low and 21% (29 cases); index 1% high and 3% (34 cases); dielectric constant κ 3% low and 37% (76 cases); Tauc gap 13% low and 23% (31 cases, and 1 with no value). Over amorphous materials of all sorts, they were 1% high and 2% for 50 bond lengths, and 1% high and 13% for 53 coordination numbers. No formation energy or thermal conductivity was compared.", "properties": {"density": {"bar": "met", "least_change_taken_as_resolved": "12%"}, "Young's modulus": {"bar": "missed, with an error in a change of 21% (23% among films), against a bar of 11% and 64% for predicting no change", "least_change_taken_as_resolved": "26%"}, "refractive index": {"bar": "missed, with an error in a change of 4.1% among films, against a bar of 3.5% and 19% for predicting no change", "least_change_taken_as_resolved": "7%"}, "dielectric constant κ": {"bar": "missed, with an error in a change of 37% (45% among films), against a bar of 15% and 90% for predicting no change", "least_change_taken_as_resolved": "45%"}, "Tauc gap": {"bar": "missed, with an error in a change of 23%, against a bar of 9% and 39% for predicting no change", "least_change_taken_as_resolved": "26%"}, "mean bond length": {"bar": "missed, with an error in a change of 2.7% among films, against a bar of 2% and 22% for predicting no change", "least_change_taken_as_resolved": "4%"}, "mean coordination number": {"bar": "missed, with an error in a change of 13% (15% among films), against a bar of 10% and 69% for predicting no change", "least_change_taken_as_resolved": "17%"}}}, "atoms_in_the_cell": {"Al": 11, "N": 19, "O": 42, "Si": 27}, "density_g_per_cm3": 2.744, "youngs_modulus_gpa": 140.755, "mean_coordination": 4.053, "mean_bond_length_angstrom": 1.716, "formation_energy_ev_per_atom": -2.357, "static_dielectric_constant": 6.22, "refractive_index": 1.699, "tauc_gap_ev": 5.717, "bulk_modulus_gpa": 94.355, "shear_modulus_gpa": 56.24, "electronic_dielectric_constant": 2.836, "hse06_gap_between_levels_at_gamma_ev": 4.716, "failures": [], "structure_from_the_learned_potential": {"cubic_cell_side_angstrom": 10.658, "positions_angstrom": {"Al": [[9.134, 9.818, 3.965], [7.632, 6.934, 3.852], [3.5, 6.613, 7.959], [9.271, 2.786, 9.481], [4.59, 6.836, 4.809], [7.236, 4.051, 3.1], [0.822, 5.329, 1.438], [2.337, 9.172, 9.746], [6.844, 4.842, 10.341], [8.547, 8.29, 6.412], [9.402, 0.511, 7.159]], "N": [[10.386, 8.409, 6.213], [7.55, 4.588, 1.361], [0.739, 8.529, 0.266], [3.862, 4.97, 8.72], [0.408, 6.168, 4.593], [2.165, 7.97, 4.609], [4.641, 8.156, 3.602], [5.329, 1.075, 10.335], [10.023, 6.113, 0.608], [3.394, 5.56, 4.268], [10.159, 3.444, 5.248], [10.546, 8.774, 3.286], [0.034, 4.238, 2.704], [10.053, 3.242, 0.433], [7.535, 7.125, 7.408], [9.714, 2.2, 7.786], [7.811, 2.601, 4.119], [4.136, 2.388, 8.099], [6.224, 6.516, 9.768]], "O": [[10.545, 4.739, 7.658], [1.355, 1.907, 1.606], [1.56, 5.333, 9.702], [5.631, 1.114, 4.751], [3.273, 2.854, 10.476], [3.7, 1.215, 1.623], [5.257, 9.92, 6.496], [3.902, 3.378, 5.632], [6.581, 1.054, 7.995], [1.933, 8.916, 8.061], [6.366, 6.419, 5.061], [0.011, 7.248, 8.692], [1.951, 6.354, 7.25], [2.41, 9.228, 2.202], [6.033, 4.663, 7.149], [1.605, 2.897, 6.953], [5.652, 10.052, 1.939], [5.6, 4.247, 3.668], [8.597, 8.02, 9.892], [8.482, 4.517, 9.631], [7.722, 10.63, 3.468], [7.966, 9.951, 6.885], [2.886, 0.197, 9.655], [4.118, 5.555, 0.46], [4.724, 6.904, 6.695], [10.225, 10.022, 8.217], [3.606, 7.676, 9.459], [6.132, 3.418, 9.373], [6.411, 9.105, 8.801], [1.577, 6.763, 2.292], [3.252, 3.127, 3.08], [10.005, 1.643, 3.013], [6.209, 1.808, 2.224], [4.82, 8.018, 0.941], [9.581, 0.639, 5.305], [8.502, 5.373, 3.924], [6.994, 7.649, 2.429], [2.219, 4.291, 1.106], [3.228, 0.914, 6.249], [8.049, 1.674, 10.06], [3.523, 10.388, 4.239], [8.298, 8.316, 4.695]], "Si": [[9.076, 4.662, 0.584], [4.997, 3.895, 8.197], [2.0, 6.363, 3.948], [2.791, 2.61, 1.601], [3.126, 2.441, 6.705], [3.822, 1.496, 9.586], [6.841, 1.302, 3.658], [5.227, 0.83, 1.374], [4.454, 0.251, 5.431], [0.407, 8.76, 7.707], [6.463, 10.155, 7.558], [0.883, 5.812, 8.288], [10.644, 2.696, 1.926], [1.006, 8.436, 1.968], [4.084, 4.014, 4.116], [4.725, 6.919, 10.476], [9.377, 2.104, 4.461], [10.101, 7.51, 10.335], [0.004, 3.283, 6.89], [6.6, 1.735, 9.481], [7.236, 7.678, 9.039], [3.164, 8.973, 3.631], [6.288, 6.214, 6.71], [5.621, 8.467, 2.266], [0.426, 7.924, 4.751], [10.106, 4.823, 4.168], [3.017, 4.623, 10.251]]}}, "structure_relaxed_by_dft": {"cubic_cell_side_angstrom": 10.645, "positions_angstrom": {"Al": [[9.129, 9.82, 3.956], [7.638, 6.924, 3.842], [3.494, 6.607, 7.948], [9.258, 2.783, 9.472], [4.598, 6.825, 4.808], [7.225, 4.051, 3.098], [0.827, 5.322, 1.413], [2.325, 9.153, 9.75], [6.808, 4.831, 10.328], [8.541, 8.293, 6.402], [9.388, 0.509, 7.159]], "N": [[10.382, 8.416, 6.206], [7.527, 4.582, 1.359], [0.737, 8.521, 0.26], [3.851, 4.956, 8.709], [0.409, 6.173, 4.595], [2.166, 7.969, 4.591], [4.655, 8.151, 3.607], [5.325, 1.056, 10.313], [10.005, 6.107, 0.608], [3.396, 5.556, 4.259], [10.14, 3.447, 5.251], [10.537, 8.783, 3.279], [0.073, 4.235, 2.711], [10.035, 3.253, 0.44], [7.543, 7.113, 7.4], [9.699, 2.196, 7.782], [7.801, 2.604, 4.114], [4.12, 2.375, 8.089], [6.213, 6.509, 9.747]], "O": [[10.526, 4.739, 7.663], [1.349, 1.891, 1.593], [1.561, 5.341, 9.708], [5.619, 1.131, 4.747], [3.281, 2.842, 10.468], [3.701, 1.204, 1.622], [5.239, 9.909, 6.482], [3.894, 3.372, 5.632], [6.564, 1.064, 7.971], [1.926, 8.919, 8.058], [6.375, 6.41, 5.052], [0.005, 7.241, 8.686], [1.945, 6.353, 7.243], [2.426, 9.207, 2.182], [6.027, 4.644, 7.131], [1.597, 2.9, 6.953], [5.661, 10.032, 1.926], [5.593, 4.242, 3.669], [8.58, 8.022, 9.885], [8.452, 4.508, 9.615], [7.703, 10.613, 3.471], [7.949, 9.944, 6.867], [2.867, 0.19, 9.664], [4.143, 5.524, 0.459], [4.729, 6.885, 6.691], [10.174, 9.992, 8.233], [3.588, 7.655, 9.456], [6.108, 3.407, 9.368], [6.396, 9.097, 8.784], [1.573, 6.754, 2.277], [3.241, 3.111, 3.085], [10.0, 1.647, 3.019], [6.205, 1.809, 2.211], [4.808, 7.996, 0.951], [9.568, 0.633, 5.302], [8.506, 5.365, 3.911], [7.004, 7.629, 2.411], [2.223, 4.276, 1.105], [3.204, 0.906, 6.233], [8.039, 1.669, 10.049], [3.525, 10.394, 4.206], [8.31, 8.303, 4.682]], "Si": [[9.046, 4.666, 0.577], [4.984, 3.878, 8.176], [2.0, 6.357, 3.94], [2.788, 2.594, 1.601], [3.111, 2.432, 6.697], [3.815, 1.479, 9.574], [6.83, 1.307, 3.653], [5.227, 0.821, 1.363], [4.442, 0.258, 5.416], [0.4, 8.755, 7.705], [6.449, 10.148, 7.54], [0.879, 5.813, 8.287], [10.634, 2.698, 1.925], [1.004, 8.437, 1.962], [4.075, 4.007, 4.112], [4.722, 6.905, 10.465], [9.364, 2.104, 4.466], [10.078, 7.509, 10.332], [10.639, 3.28, 6.891], [6.59, 1.73, 9.467], [7.226, 7.671, 9.028], [3.175, 8.968, 3.618], [6.298, 6.197, 6.702], [5.629, 8.45, 2.263], [0.426, 7.928, 4.743], [10.11, 4.821, 4.168], [3.022, 4.608, 10.24]]}}, "run_times": ["melt and quench on the learned potential PET-MAD-S 1.6 (with VASP's single points, to correct its pressure), 6 runs (99 atoms): 6,253 to 10,341 s each on 4 vCPUs (AMD EPYC).", "r²SCAN+rVV10 relaxation in VASP, 6 runs (99 atoms): 274 to 391 s each on 16 vCPUs (AMD EPYC).", "r²SCAN response to a field in VASP, 4 runs (99 atoms): 786 to 1,030 s each on 16 vCPUs (AMD EPYC).", "r²SCAN+rVV10 force constants in VASP, 4 runs (99 atoms): 491 to 570 s each on 16 vCPUs (AMD EPYC).", "r²SCAN+rVV10 elastic constants in VASP, 6 runs (99 atoms): 644 to 953 s each on 16 vCPUs (AMD EPYC, Intel Xeon).", "HSE06 levels in VASP, 4 runs (99 atoms): 134 to 165 s each on 16 vCPUs (AMD EPYC, Intel Xeon).", "r²SCAN optical spectrum in VASP, 4 runs (99 atoms): 348 to 427 s each on 16 vCPUs (AMD EPYC, Intel Xeon)."]}